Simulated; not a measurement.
{"formula": "LaNiPdSnSb", "space_group": "P4/nmm", "property": "Mössbauer parameters", "of": {"nucleus": "119Sn"}, "method": {"name": "r²SCAN", "program": "dft", "known_error": "In our tests its isomer shifts missed 27 measured ones by 0.12 mm/s on average, and its splittings were typically a quarter off, and too large for tin(II)."}, "notes": ["The parameters are for atoms at rest. Velocities are for the γ ray of 23.87 keV. The splitting has the sign of eQVzz, for the excited level's tabulated quadrupole moment Q of −132 mb (Stone, IAEA, INDC(NDS)-0833, 2021).", "The isomer shift is against CaSnO₃ or SnO₂, from the density at the nucleus by a straight line that is fitted to the measured shifts of 27 sites. How well it ranks similar crystals hasn't been tested.", "Spin–orbit coupling is left out, which can move the gradients at and beside Sn and Sb. In our tests it moved some heavy elements' by next to nothing, and Bi's in Bi₂Se₃ by over half."], "values": {"sites": {"Sn": {"isomer_shift_mm_per_s": 1.72, "quadrupole_splitting_mm_per_s": 1.08, "Vzz_1e21_V_per_m2": -13.0, "asymmetry": 0, "Vzz_axis": "along c"}}}, "structure": {"origin_choice": 2, "cell": {"a": 4.509, "c": 10.445}, "sites": [["La", "2c", 0.25, 0.25, 0.2478], ["Ni", "2c", 0.25, 0.25, 0.6202], ["Pd", "2a", 0.75, 0.25, 0], ["Sn", "2b", 0.75, 0.25, 0.5], ["Sb", "2c", 0.25, 0.25, 0.8579]], "relaxed_in": "r²SCAN", "starting_structure": "a calculated one from the Open Quantum Materials Database"}, "ground_state": {"method": "r²SCAN", "program": "dft", "energy_above_hull_meV_per_atom": 9, "magnetic_order": "none"}, "notes_on_the_results": {"notes": ["By Löwdin's projections, Sn's valence shell holds 1.40 s and 2.93 p electrons, of which the p orbital along the axis of Vzz holds 1.11 electrons, and the two across it 0.91 each on average. These counts move charge from anions to cations, so they compare only between sites with like neighbours, and to about 0.03 electron. In our tests such counts followed large changes of a gradient, but not always those of about 10%. In a few test crystals an s electron was worth about +3.6 mm/s of shift, and a p electron −0.4."]}, "run_times": {"this_property": ["r²SCAN single point with electric field gradients (10 atoms, 1,960 k-points): 23 s on 16 vCPUs (AMD EPYC).", "r²SCAN single point with electric field gradients (10 atoms, 864 k-points): 35 s on 4 vCPUs (AMD EPYC).", "r²SCAN single point (10 atoms, 432 k-points): 39 s on 4 vCPUs (AMD EPYC).", "Together these used 11 vCPU-minutes."]}}